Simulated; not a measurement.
{"formula": "Ba2Au2In", "space_group": "C2/c", "property": "plasma frequency and Fermi velocity", "method": {"name": "r²SCAN", "program": "The DFT code and BoltzTraP2 26.3.1", "known_error": "In our tests on 28 metals, its plasma frequencies missed the measured ones by 13% in the median and were mostly too high, most of all in the magnets Fe and FeSn, at 1.7 and 2.6 times the measured."}, "notes": ["BoltzTraP2 interpolated the bands from 1403 irreducible k-points. The sums over the Fermi surface are at 300 K, without spin–orbit coupling. The plasma frequency is Drude's, unscreened. All electrons are taken to have one mean free path λ, which isn't calculated. Correlations that make electrons heavier are left out."], "structure": {"cell": {"a": 11.301, "b": 6.335, "c": 8.859, "beta": 104.93}, "sites": [["Ba", "8f", 0.1486, 0.1473, 0.1464], ["Au", "8f", 0.1376, 0.363, 0.4939], ["In", "4e", 0, 0.641, 0.25]], "relaxed_in": "r²SCAN", "starting_structure": "a calculated one, made by putting other elements into a structure from the Materials Project or the Crystallography Open Database and relaxing it with the learned potential PET-OMat"}, "values": {"plasma_frequency_eV": 2.72, "rms_fermi_velocity_1e5_m_per_s": 3.76, "resistivity_times_mean_free_path_1e-16_ohm_m2": 26.8, "lowest_plasma_frequency_eV": 2.45, "highest_plasma_frequency_eV": 3.01, "resistivity_times_mean_free_path_along_best_axis_1e-16_ohm_m2": 22.6, "resistivity_times_mean_free_path_along_worst_axis_1e-16_ohm_m2": 31.3}, "ground_state": {"method": "r²SCAN", "program": "dft", "energy_above_hull_meV_per_atom": 28, "magnetic_order": "none"}, "notes_on_the_results": {"notes": ["The plasma frequency is 3.01 eV at 11° from a, 2.66 along b and 2.45 at 11° from the normal to the ab plane, with a root mean square of 2.72. On their own k-mesh, these sums have 0.61 states per eV and atom at the Fermi level.", "The resistivity times λ is 22.6 × 10⁻¹⁶ Ω m² at 7° from a, 28.0 along b and 31.3 at 7° from the normal to the ab plane, with a harmonic mean of 26.8."]}, "run_times": {"this_property": ["r²SCAN single point with band energies, 7 runs (10 atoms, 144 k-points): from 11 s (bands at 73 k-points) to 50 s (bands at 1,403 k-points) on 16 vCPUs (AMD EPYC), summing to 2.9 min.", "BoltzTraP2, band interpolation and Boltzmann transport, 4 runs (10 atoms, 5 bands): from 3 s (73 irreducible k-points) to 10 s (1,403 irreducible k-points) on 4 vCPUs (AMD EPYC), summing to 19 s.", "Together these used 48 vCPU-minutes."]}}